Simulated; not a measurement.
{"formula": "Zr4CN3", "space_group": "Pm-3m", "property": "Bader charges", "method": {"name": "r²SCAN, with Bader's analysis of the density", "program": "our DFT code", "known_error": "In our tests on over 100 crystals, our DFT code's and VASP's mean charges of an element differed by 0.01 e in the median, and by about 0.3 e at most, in perchlorates, where our DFT code's match a calculation with all the electrons."}, "notes": ["A Bader charge is not an oxidation state: in a salt it's usually smaller, and in an alloy it also counts how the atoms share the space.", "Our own script averages the atoms' charges, and gives any maximum of the density on a bond between two like atoms of a non-metal or metalloid to those atoms.", "Electrons between the atoms, as in an electride, count as an atom's unless the density has a maximum there."], "structure": {"cell": {"a": 4.617}, "sites": [["Zr", "1a", 0, 0, 0], ["Zr", "3c", 0, 0.5, 0.5], ["C", "1b", 0.5, 0.5, 0.5], ["N", "3d", 0.5, 0, 0]], "relaxed_in": "r²SCAN", "starting_structure": "a calculated one from the Alexandria database"}, "values": {"mean_charges_e": {"Zr": 2.0, "C": -2.16, "N": -1.95}, "mean_basin_volumes_Å3": {"Zr": 11.5, "C": 14.2, "N": 12.8}}, "ground_state": {"method": "r²SCAN", "program": "our DFT code", "energy_above_hull_meV_per_atom": 5, "magnetic_order": "none"}, "run_times": {"this_property": ["Our DFT code, r²SCAN single point with Bader charges (8 atoms, 11×11×11 k-mesh): 8 s on 4 vCPUs (AMD EPYC)."]}}